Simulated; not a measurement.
{"formula": "Ag2GeS3", "space_group": "Cmc2_1", "property": "piezoelectric response", "method": {"name": "r²SCAN, from the Berry phases and stresses of strained cells, the Born charges and the vibrations at Γ, at 0 K", "program": "dft", "known_error": "In our tests of r²SCAN on three crystals like wurtzite, d₃₃ was 2 to 20% from the measured one, and a soft crystal's coefficients, or those whose electrons' and atoms' parts largely cancel, can be much further off."}, "notes": ["The coefficients are the independent ones of one domain, in Voigt's notation, with x along a and y in the plane of a and b. e is for a held strain, and d for a free crystal.", "The remaining notes are on the crystal's structure and ground state.", "r²SCAN puts Cu's and Ag's filled d levels too high, so such a compound's gap is typically 0.6 to 1.1 eV too narrow, and can close."], "structure": {"cell": {"a": 11.823, "b": 7.039, "c": 6.45}, "sites": [["Ag", "8b", 0.1553, 0.1472, 0], ["Ge", "4a", 0, 0.3411, 0.4718], ["S", "4a", 0, 0.3587, 0.8354], ["S", "8b", 0.1563, 0.196, 0.389]], "relaxed_in": "r²SCAN", "starting_structure": "a calculated one from the Materials Project"}, "values": {"largest_longitudinal_e_C_per_m2": 0.22, "largest_longitudinal_d_pC_per_N": 6.1, "largest_shear_d_pC_per_N": 14.1, "size_of_hydrostatic_d_pC_per_N": 2.3, "largest_longitudinal_g_mV_m_per_N": 65.3, "largest_thickness_coupling_k2_percent": 0.7, "largest_shear_thickness_coupling_k2_percent": 3.0, "largest_clamped_film_e31f_C_per_m2": 0.29, "largest_harvesting_figure_GPa": 1.0, "e_C_per_m2": {"e15": -0.2, "e24": -0.17, "e31": -0.21, "e32": -0.2, "e33": 0.08}, "d_pC_per_N": {"d15": -13.8, "d24": -14.1, "d31": -3.7, "d32": -2.5, "d33": 3.9}, "elastic_constants_GPa": {"C11": 65.7, "C12": 50.0, "C13": 40.8, "C22": 83.9, "C23": 48.6, "C33": 89.1, "C44": 12.2, "C55": 14.2, "C66": 13.6}}, "ground_state": {"method": "r²SCAN", "program": "dft", "energy_above_hull_meV_per_atom": 0, "magnetic_order": "none"}, "notes_on_the_results": {"notes": ["The longitudinal e is largest in size along (x, y, z) = (0.84, 0.00, 0.54), at −0.22 C/m². Of that, +0.18 comes from the electrons with the atoms held, and −0.40 from the atoms' shifts.", "A plate's most nearly longitudinal thickness vibration has a coupling k² of up to 0.7%, with the plate's normal along (x, y, z) = (0.86, 0.00, 0.50). Along it, the static permittivity with the cell held is 10.2, and the stiffness against stretching is 69 GPa. A shear thickness vibration's k² is up to 3.0%, with the normal along a.", "In a film that its substrate holds in the plane, the transverse coefficient e₃₁,f, which is the charge on its faces for a stretch in the plane, is up to 0.29 C/m² in size, with the film's normal along (x, y, z) = (0.89, 0.00, 0.45). The harvesting figure e₃₁,f²/ε is up to 1.0 GPa, with the normal along (x, y, z) = (0.90, 0.00, 0.44), where the film's relative permittivity is 10.2.", "In size, the largest longitudinal d is 6.1 pC/N, along (x, y, z) = (0.85, 0.00, 0.52). The largest voltage coefficient g of a plate with electrodes on its faces, which is d over the free crystal's permittivity, both along its normal, is 65.3 mV m/N, along (x, y, z) = (0.86, 0.00, 0.51). The largest shear coefficient of any cut is 14.1 pC/N in size, with the field along b, and the shear in a plane that contains the field. The hydrostatic coefficient, which is the polarisation that an equal pressure on all sides gives, is 2.3 pC/N in size. For a field along the polar axis, in whichever sense gives the larger result, the least of the three principal strain coefficients is −3.7 pC/N."]}, "run_times": {"this_property": ["r²SCAN DFPT Γ-point phonons, permittivity and Born charges with their ground state (12 atoms, 96 k-points, 1,024-point k-mesh for the field's response in a reduced basis): 16 min on 16 vCPUs (Intel Xeon).", "r²SCAN single point with Berry-phase polarisation, 7 runs (12 atoms, 5×5×5 k-mesh): 89 s to 1.9 min each on 4 vCPUs (Intel Xeon), summing to 13 min.", "Together these used 5.2 vCPU-hours."]}}